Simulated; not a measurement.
{"series": "The ions of Ni(CO)ₙ(PMe3), in the gas", "what_changes": "the number of CO ligands, n", "about": "These values are gathered from the members' own records, and the series may have further members that aren't given here. A pair of members is compared in the methods that have both. The methods disagree on it if two put it in opposite orders, each by more than any stated margin, and it's otherwise too close to tell if one is within that margin. Signs are counted likewise. A percentage is null where the mean size is within the margin. Agreement between methods doesn't show that they're right.", "quantities": [{"quantity": "the vertical ionisation energy, in eV", "methods_and_checks": ["Single points in PySCF, in a triple-zeta basis with diffuse functions (quadruple zeta for CCSD(T)), on ωB97X-D3(BJ) structures, with a shared spin–orbit shift and, unless the value is vertical, zero-point energy. A member may never have been made. The check that follows covers only the members that are marked as within it. On 24 measured vertical ionisation energies of transition metals' compounds (d⁰ and d¹⁰ halides and oxides, metallocenes and two carbonyls), ωB97M-V is off by a mean of 0.22 eV (2.3%), which passes the limit of 5% that was set beforehand, as do its trends."], "members": [{"member": "Ni(PMe3)", "note": "ωB97M-V is 0.62 eV from CCSD(T) for this value, so the main value is unsure. CCSD(T) is unsure, since its triples move it by 0.86 eV for this value. Its own record has more doubts.", "ωB97M-V": 5.39, "PBE0-D3(BJ)": 5.41, "r²SCAN-D4": 5.92, "B2GP-PLYP-D3(BJ)": 6.59, "CCSD(T)": 6.01}, {"member": "Ni(CO)(PMe3)", "note": "ωB97M-V is 0.60 eV from CCSD(T) for this value, so the main value is unsure. CCSD(T) is unsure, since its triples move it by 0.93 eV for this value. Its own record has more doubts.", "ωB97M-V": 6.18, "PBE0-D3(BJ)": 6.23, "r²SCAN-D4": 6.72, "B2GP-PLYP-D3(BJ)": 7.77, "CCSD(T)": 6.78}, {"member": "Ni(CO)2(PMe3)", "note": "The double hybrid lies 1.27 eV outside the other functionals' range for this value. Either side may be wrong, as where one determinant describes a species badly.", "ωB97M-V": 7.08, "PBE0-D3(BJ)": 7.15, "r²SCAN-D4": 7.56, "B2GP-PLYP-D3(BJ)": 8.83}, {"member": "Ni(CO)3(PMe3)", "note": "The double hybrid lies 1.85 eV outside the other functionals' range for this value. Either side may be wrong, as where one determinant describes a species badly.", "ωB97M-V": 7.35, "PBE0-D3(BJ)": 7.43, "r²SCAN-D4": 7.7, "B2GP-PLYP-D3(BJ)": 9.55}], "agreement": {"margin": 0.05, "all methods": {"on_each_member's_sign": {"agree": 4, "disagree": 0}, "on_each_pair's_order": {"agree": 6, "disagree": 0}}, "PBE0-D3(BJ) against ωB97M-V": {"on_each_member's_sign": {"agree": 4, "disagree": 0}, "on_each_pair's_order": {"agree": 6, "disagree": 0}, "mean_difference": 0.055, "mean_absolute_difference_as_percent_of_the_mean_size": 0.8, "mean_absolute_difference_in_changes_between_members_as_percent_of_their_mean_size": 2.9}, "r²SCAN-D4 against ωB97M-V": {"on_each_member's_sign": {"agree": 4, "disagree": 0}, "on_each_pair's_order": {"agree": 6, "disagree": 0}, "mean_difference": 0.475, "mean_absolute_difference_as_percent_of_the_mean_size": 7.3, "mean_absolute_difference_in_changes_between_members_as_percent_of_their_mean_size": 9.1}, "B2GP-PLYP-D3(BJ) against ωB97M-V": {"on_each_member's_sign": {"agree": 4, "disagree": 0}, "on_each_pair's_order": {"agree": 6, "disagree": 0}, "mean_difference": 1.69, "mean_absolute_difference_as_percent_of_the_mean_size": 25.9, "mean_absolute_difference_in_changes_between_members_as_percent_of_their_mean_size": 46.6}, "CCSD(T) against ωB97M-V": {"on_each_member's_sign": {"agree": 2, "disagree": 0}, "on_each_pair's_order": {"agree": 1, "disagree": 0}, "mean_difference": 0.61, "mean_absolute_difference_as_percent_of_the_mean_size": 10.5, "mean_absolute_difference_in_changes_between_members_as_percent_of_their_mean_size": 2.5}}}, {"quantity": "the adiabatic ionisation energy, in eV", "methods_and_checks": ["Single points in PySCF, in a triple-zeta basis with diffuse functions (quadruple zeta for CCSD(T)), on ωB97X-D3(BJ) structures, with a shared spin–orbit shift and, unless the value is vertical, zero-point energy. A member may never have been made. Each ion has the lowest form that any start reached. Other isomers weren't searched for, and may lie lower. The check that follows covers only the members that are marked as within it. On 23 measured adiabatic ionisation energies of transition metals' compounds (small oxides, carbonyls, Cp compounds and three monofluorides), ωB97M-V is off by a mean of 0.22 eV (2.9%), which passes the limit of 5% that was set beforehand, as do its trends."], "members": [{"member": "Ni(PMe3)", "note": "ωB97M-V is 0.68 eV from CCSD(T) for this value, so the main value is unsure. CCSD(T) is unsure, since its triples move it by 0.96 eV for this value. Its own record has more doubts.", "ωB97M-V": 5.24, "PBE0-D3(BJ)": 5.25, "r²SCAN-D4": 5.87, "B2GP-PLYP-D3(BJ)": 6.5, "CCSD(T)": 5.92}, {"member": "Ni(CO)(PMe3)", "note": "ωB97M-V is 0.74 eV from CCSD(T) for this value, so the main value is unsure. CCSD(T) is unsure, since its triples move it by 1.07 eV for this value. Its own record has more doubts.", "ωB97M-V": 5.88, "PBE0-D3(BJ)": 6.02, "r²SCAN-D4": 6.64, "B2GP-PLYP-D3(BJ)": 7.6, "CCSD(T)": 6.62}, {"member": "Ni(CO)2(PMe3)", "note": "The double hybrid lies 1.12 eV outside the other functionals' range for this value. Either side may be wrong, as where one determinant describes a species badly.", "ωB97M-V": 6.41, "PBE0-D3(BJ)": 6.56, "r²SCAN-D4": 7.2, "B2GP-PLYP-D3(BJ)": 8.33}, {"member": "Ni(CO)3(PMe3)", "note": "The double hybrid lies 1.75 eV outside the other functionals' range for this value. Either side may be wrong, as where one determinant describes a species badly.", "ωB97M-V": 6.81, "PBE0-D3(BJ)": 6.98, "r²SCAN-D4": 7.46, "B2GP-PLYP-D3(BJ)": 9.21}], "agreement": {"margin": 0.05, "all methods": {"on_each_member's_sign": {"agree": 4, "disagree": 0}, "on_each_pair's_order": {"agree": 6, "disagree": 0}}, "PBE0-D3(BJ) against ωB97M-V": {"on_each_member's_sign": {"agree": 4, "disagree": 0}, "on_each_pair's_order": {"agree": 6, "disagree": 0}, "mean_difference": 0.117, "mean_absolute_difference_as_percent_of_the_mean_size": 1.9, "mean_absolute_difference_in_changes_between_members_as_percent_of_their_mean_size": 9.4}, "r²SCAN-D4 against ωB97M-V": {"on_each_member's_sign": {"agree": 4, "disagree": 0}, "on_each_pair's_order": {"agree": 6, "disagree": 0}, "mean_difference": 0.708, "mean_absolute_difference_as_percent_of_the_mean_size": 11.6, "mean_absolute_difference_in_changes_between_members_as_percent_of_their_mean_size": 11.3}, "B2GP-PLYP-D3(BJ) against ωB97M-V": {"on_each_member's_sign": {"agree": 4, "disagree": 0}, "on_each_pair's_order": {"agree": 6, "disagree": 0}, "mean_difference": 1.83, "mean_absolute_difference_as_percent_of_the_mean_size": 30.0, "mean_absolute_difference_in_changes_between_members_as_percent_of_their_mean_size": 69.1}, "CCSD(T) against ωB97M-V": {"on_each_member's_sign": {"agree": 2, "disagree": 0}, "on_each_pair's_order": {"agree": 1, "disagree": 0}, "mean_difference": 0.71, "mean_absolute_difference_as_percent_of_the_mean_size": 12.8, "mean_absolute_difference_in_changes_between_members_as_percent_of_their_mean_size": 9.4}}}, {"quantity": "the adiabatic electron affinity, in eV", "methods_and_checks": ["Single points in PySCF, in a triple-zeta basis with diffuse functions (quadruple zeta for CCSD(T)), on ωB97X-D3(BJ) structures, with a shared spin–orbit shift and, unless the value is vertical, zero-point energy. A member may never have been made. Each ion has the lowest form that any start reached. Other isomers weren't searched for, and may lie lower. The check that follows covers only the members that are marked as within it. On 36 measured adiabatic electron affinities of transition metals' compounds (mostly oxides and carbonyls, with only two halides), ωB97M-V is off by a mean of 0.20 eV (9.8%), which passes the limit of 12% that was set beforehand, as do its trends."], "members": [{"member": "Ni(PMe3)", "note": "Ni(PMe3)⁻ has 1 stretched or broken Ni–P bond (4.70 Å). Without the long bond, its pieces are Ni (Hirshfeld charge -0.81) and C3H9P (Hirshfeld charge -0.19). So this value isn't comparable with an intact ion's. ωB97M-V is 0.52 eV from CCSD(T) for this value, so the main value is unsure. CCSD(T) is unsure, since its triples move it by 0.69 eV for this value. Its own record has more doubts.", "ωB97M-V": 0.23, "PBE0-D3(BJ)": 0.27, "r²SCAN-D4": -0.28, "B2GP-PLYP-D3(BJ)": -1.07, "CCSD(T)": -0.28}, {"member": "Ni(CO)(PMe3)", "note": "No form of Ni(CO)(PMe3)⁻ was found that holds its electron and lies less than 1 eV above Ni(CO)(PMe3), in ωB97X-D3(BJ) and without zero-point energy."}, {"member": "Ni(CO)2(PMe3)", "note": "The double hybrid lies 1.12 eV outside the other functionals' range for this value. Either side may be wrong, as where one determinant describes a species badly. In the reference determinant of B2GP-PLYP-D3(BJ), Ni(CO)2(PMe3)⁻ is a mixture of spins (⟨S²⟩ is 1.21, against 0.75 for a pure doublet), which makes B2GP-PLYP-D3(BJ) less sure.", "ωB97M-V": 0.26, "PBE0-D3(BJ)": 0.47, "r²SCAN-D4": 0.69, "B2GP-PLYP-D3(BJ)": -0.86}, {"member": "Ni(CO)3(PMe3)", "note": "Ni(CO)3(PMe3)⁻ has 1 stretched or broken Ni–P bond (4.56 Å). Without the long bond, its pieces are C3NiO3 (Hirshfeld charge -0.91) and C3H9P (Hirshfeld charge -0.09). So this value isn't comparable with an intact ion's. In ωB97M-V the anion lies above the neutral and a free electron, so it's at best metastable. The double hybrid lies 0.71 eV outside the other functionals' range for this value. Either side may be wrong, as where one determinant describes a species badly. In the reference determinant of B2GP-PLYP-D3(BJ), Ni(CO)3(PMe3)⁻ is a mixture of spins (⟨S²⟩ is 1.00, against 0.75 for a pure doublet), which makes B2GP-PLYP-D3(BJ) less sure.", "ωB97M-V": -0.12, "PBE0-D3(BJ)": 0.07, "r²SCAN-D4": 0.15, "B2GP-PLYP-D3(BJ)": -0.83}], "agreement": {"margin": 0.05, "all methods": {"on_each_member's_sign": {"agree": 0, "disagree": 3}, "on_each_pair's_order": {"agree": 0, "disagree": 1, "too_close_to_tell": 2}}, "PBE0-D3(BJ) against ωB97M-V": {"on_each_member's_sign": {"agree": 2, "disagree": 1}, "on_each_pair's_order": {"agree": 2, "disagree": 0, "too_close_to_tell": 1}, "mean_difference": 0.147, "mean_absolute_difference_as_percent_of_the_mean_size": 72.1, "mean_absolute_difference_in_changes_between_members_as_percent_of_their_mean_size": 44.7}, "r²SCAN-D4 against ωB97M-V": {"on_each_member's_sign": {"agree": 1, "disagree": 2}, "on_each_pair's_order": {"agree": 1, "disagree": 1, "too_close_to_tell": 1}, "mean_difference": 0.0633, "mean_absolute_difference_as_percent_of_the_mean_size": 198.4, "mean_absolute_difference_in_changes_between_members_as_percent_of_their_mean_size": 247.4}, "B2GP-PLYP-D3(BJ) against ωB97M-V": {"on_each_member's_sign": {"agree": 1, "disagree": 2}, "on_each_pair's_order": {"agree": 0, "disagree": 1, "too_close_to_tell": 2}, "mean_difference": -1.04, "mean_absolute_difference_as_percent_of_the_mean_size": 513.1, "mean_absolute_difference_in_changes_between_members_as_percent_of_their_mean_size": 155.3}}}, {"quantity": "the peak of the total cross section for ionisation by electrons, in Å²", "methods_and_checks": ["The binary-encounter-Bethe (BEB) model, on PySCF's Hartree–Fock orbitals with its threshold moved to DFT's ionisation energy, or on G₀W₀'s levels from ωB97X-D3(BJ). Both have core potentials beyond Ne. On 1 measured peak cross section of a transition metal's compound, BEB on Hartree–Fock's levels is off by 0.30 Å² (2.0%), but that is too few to judge."], "members": [{"member": "Ni(PMe3)", "note": "The triplet of Ni(PMe3) lies too close to its singlet to be sure of its spin.", "BEB on Hartree–Fock's levels": 17.2, "BEB on G₀W₀'s levels": 21.0}, {"member": "Ni(CO)(PMe3)", "BEB on Hartree–Fock's levels": 18.3, "BEB on G₀W₀'s levels": 22.3}, {"member": "Ni(CO)2(PMe3)", "BEB on Hartree–Fock's levels": 19.9, "BEB on G₀W₀'s levels": 23.8}, {"member": "Ni(CO)3(PMe3)", "BEB on Hartree–Fock's levels": 21.6, "BEB on G₀W₀'s levels": 26.0}], "agreement": {"BEB on G₀W₀'s levels against BEB on Hartree–Fock's levels": {"on_each_member's_sign": {"agree": 4, "disagree": 0}, "on_each_pair's_order": {"agree": 6, "disagree": 0}, "mean_difference": 4.03, "mean_absolute_difference_as_percent_of_the_mean_size": 20.9, "mean_absolute_difference_in_changes_between_members_as_percent_of_their_mean_size": 12.8}}}, {"quantity": "the mean static electronic polarisability, in Å³", "methods_and_checks": ["ωB97M-V without its VV10 term, in PySCF, with all electrons in x2c-TZVPPall and diffuse functions. The polarisability is the electronic part alone, from the dipole in small static fields. The check that follows covers only the members that are marked as within it. On 16 measured polarisabilities (of hydrides, halides, three metallocenes and OsO4), ωB97M-V is off by a mean of 0.31 Å³ (3.6%), which passes the limit of 6% that was set beforehand, as do its trends."], "members": [{"member": "Ni(PMe3)", "note": "The triplet of Ni(PMe3) lies too close to its singlet to be sure of its spin.", "ωB97M-V": 16.6}, {"member": "Ni(CO)(PMe3)", "ωB97M-V": 17.5}, {"member": "Ni(CO)2(PMe3)", "ωB97M-V": 18.6}, {"member": "Ni(CO)3(PMe3)", "ωB97M-V": 20.5}]}]}